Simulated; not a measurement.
{"formula": "CaAg2MgF6", "space_group": "P2_1/c", "property": "orbital make-up of the electronic states", "method": {"name": "r²SCAN, with Löwdin's projections of the states", "program": "our DFT code", "known_error": "In our tests on 61 crystals, our DFT code and VASP agreed within 0.05 eV on a centre and 1 point on a share nine times in ten, but another choice of orbitals often changes a share by 10 to 60% of itself, and typically moves a centre by 0.1 eV, or by 0.3 for an early metal's d and 0.7 for a metal's p."}, "notes": ["Our DFT code projects the states on free atoms' orbitals, made orthogonal by Löwdin's method, and our own script averages over energy, so counts and shares are approximate.", "A shell's centre is the mean energy of the middle 80% of its filled states, over all its element's atoms, and its marks are the means around their 10% and 90% points. Its count includes its share of the bonds, so a formally empty shell has one too.", "What a shell has below the lowest energy that is counted, as in the 2s bands of N, O and F, is left out, so its count can be short.", "Energies are from the valence-band top, and states are counted down to −12 eV. A shell may have gaps between its marks, so its centre is a mean and needn't be a level. Weight in a distant band can pull a mark far out, and the centre too.", "The shares of the highest filled and the lowest empty state are means over any states that are degenerate with them. Those within 0.3 eV can differ, since a flatter band nearby can outweigh that state.", "The empty d shell of Ca is projected on for the shares, and not for the counts.", "The d shell of Ca is wide enough to take in part of the neighbours' states, so its weight in the filled states can be too high.", "The remaining notes are on the crystal's structure and ground state.", "r²SCAN puts Cu's and Ag's filled d levels too high, so such a compound's gap is typically 1 to 2 eV too narrow, and can close."], "caution": "Some of these results are doubtful; see the notes after them.", "structure": {"cell": {"a": 5.703, "b": 5.812, "c": 9.879, "beta": 124.78}, "sites": [["Ag", "4e", 0.2645, 0.0446, 0.7503], ["Ca", "2a", 0, 0, 0], ["Mg", "2d", 0.5, 0, 0.5], ["F", "4e", 0.1645, 0.0345, 0.2668], ["F", "4e", 0.2759, 0.6937, 0.0524], ["F", "4e", 0.3682, 0.2223, 0.0569]], "relaxed_in": "r²SCAN", "starting_structure": "a calculated one from the Alexandria database"}, "values": {"filled_shells": {"Ag 4d": {"electrons_per_atom": 10.0, "centre_eV": -0.55, "lower_mark_eV": -2.3, "upper_mark_eV": -0.1}, "F 2p": {"electrons_per_atom": 5.8, "centre_eV": -3.39, "lower_mark_eV": -4.4, "upper_mark_eV": -2.0}}, "shares_within_0.3_eV_of_the_valence_band_top_percent": {"Ag 4d": 81, "F 2p": 18, "the rest": 1}, "shares_within_0.3_eV_of_the_conduction_band_bottom_percent": {"F 2p": 4, "the rest": 96}, "shares_of_the_highest_filled_state_percent": {"Ag 4d": 77, "F 2p": 22, "the rest": 1}, "shares_of_the_lowest_empty_state_percent": {"F 2p": 2, "the rest": 98}}, "ground_state": {"method": "r²SCAN", "program": "our DFT code", "energy_above_hull_meV_per_atom": 37, "magnetic_order": "none"}, "notes_on_the_results": {"notes": ["The rest of the states lies in shells that aren't named, such as most elements' outer s, or in no orbital, as between the atoms. At the conduction-band bottom it is so large that the named shells are a poor description. Most metals' empty p shells aren't projected on, so their neighbours' counts and shares take in part of that weight."]}, "run_times": {"this_property": ["Our DFT code, r²SCAN single point with density of states, 2 runs (20 atoms, 75 k-points, 700-point k-mesh for the density of states): 33 to 46 s each on 16 vCPUs (AMD EPYC).", "Of these, the runs added for the analysis of the shells (methods run: r²SCAN) used 12 vCPU-minutes.", "Of these, the runs added for the analysis of the band edges (methods run: r²SCAN) used 8.8 vCPU-minutes.", "A calculation may also rest on runs that weren't added for it."]}}